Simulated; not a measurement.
{"formula": "Ti6AuGa", "space_group": "Pm-3", "property": "surface energy and work function", "of": {"face": "(1 1 0)", "termination": "half a plane of Ti, with 2 Ti at 0.90 Å and AuGa at 1.79 Å beneath it as cut"}, "method": {"name": "r²SCAN on a slab", "program": "dft", "known_error": "In our r²SCAN tests on four faces of Fe and Ni, work functions were 0.25 to 1.0 eV too low, and Fe's mean surface energy matched measurement; other magnets' are untested."}, "notes": ["The slab was started in the crystal's magnetic order, and no other was tried at the face.", "The surface stress is rough: in our test on one face of a metal, it went from 0.8 to 1.9 N/m with the mesh and the thickness.", "The moments are sizes, for each element's outermost atoms, however deep those lie. Each is within a sphere whose radius is about 0.4 of its atom's shortest bond, so a change in that bond at the face changes the value by that alone.", "The cut leaves half of one plane on each side, and a face that ends in a whole plane can have very different values.", "The cut breaks 38.5 Ti–Ti (2.52 to 3.11 Å), 11.0 Ti–Au (2.83 Å) and 11.0 Ti–Ga (2.84 Å) bonds per nm², for the two new faces together.", "The slab is bare and stoichiometric. A learned potential (PET-OMat) chose its cut and starting positions, from which r²SCAN relaxed it. A reconstruction may have been missed, and no other thickness was tried.", "The values leave out spin–orbit coupling."], "caution": "Some of these results are doubtful; see the notes after them.", "values": {"surface_energy_J_per_m2": 2.17, "work_function_eV": 3.84, "tensile_surface_stress_averaged_over_directions_N_per_m": 0.5, "outer_atoms_move_out_from_slab_middle_A": {"Ti": -0.28}, "moment_within_spheres_of_topmost_atoms_μB": {"Ti": 0.93}, "their_moment_within_spheres_in_the_crystal_μB": {"Ti": 0.0}}, "structure": {"cell": {"a": 5.074}, "sites": [["Ti", "6f", 0.2486, 0, 0.5], ["Au", "1a", 0, 0, 0], ["Ga", "1b", 0.5, 0.5, 0.5]], "relaxed_in": "r²SCAN", "starting_structure": "a calculated one from the Open Quantum Materials Database", "slab": {"atoms": 64, "thickness_A": 14.4, "surface_cell": {"a": 5.07, "b": 14.36, "gamma": 90.0}}}, "ground_state": {"method": "r²SCAN", "program": "dft", "energy_above_hull_meV_per_atom": 0, "magnetic_order": "antiferromagnetic", "kind_of_order_is_decided_in_this_method": false}, "notes_on_the_results": {"notes": ["Those differ slightly, which adds to the error of any difference between the runs, and can by itself fail a check.", "Another cut of this face gives 2.16 J/m², as the mean of its two sides.", "The remaining notes are on the crystal's structure and ground state.", "The magnetic order is undecided, since the lowest states are too close to rank with confidence. DFT often gives a metal weak moments that the real one lacks, so this one's may not be real."]}, "run_times": {"this_property": ["The learned potential PET-OMat, first guess at the structure, which DFT may not use (16 atoms): 10 s on 4 vCPUs (AMD EPYC).", "The learned potential PET-OMat, screening and relaxations of candidate slabs, 4 runs (at most 96 atoms): from 25 s to 79 s (both of those: 1 face) on 16 vCPUs, summing to 3.6 min.", "r²SCAN relaxation in a fixed cell, 3 runs (spin-polarised, cell with vacuum): from 9.7 min (48 atoms, 36 k-points, 6 steps) to 22 min (64 atoms, 24 k-points, 7 steps) on 16 vCPUs, summing to 46 min.", "r²SCAN relaxation in a fixed cell (64 atoms, 18 k-points, spin-polarised, cell with vacuum, 8 steps): 40 s on one H100 GPU.", "r²SCAN single point, 3 runs (spin-polarised, cell with vacuum): from 5.9 min (48 atoms, 64 k-points) to 15 min (64 atoms, 44 k-points) on 16 vCPUs (Intel Xeon), summing to 28 min.", "r²SCAN single point (16 atoms, 832 k-points, spin-polarised): 2.9 min on 4 vCPUs (Intel Xeon).", "r²SCAN single point, 5 runs (spin-polarised): from 6 s (16 atoms, 880 k-points) to 26 s (64 atoms, 40 k-points, cell with vacuum) on one H100 GPU, summing to 62 s.", "r²SCAN relaxation in a fixed cell, unfinished (96 atoms, 16 k-points, spin-polarised, cell with vacuum): 5.0 h on 32 vCPUs (Intel Xeon).", "r²SCAN relaxation in a fixed cell, with its SCF unconverged (32 atoms, 48 k-points, spin-polarised, cell with vacuum): 70 s on one H100 GPU.", "r²SCAN relaxation in a fixed cell (32 atoms, 48 k-points, spin-polarised, cell with vacuum, 6 steps): 1.9 h on 32 vCPUs (Intel Xeon).", "Together these used 241 vCPU-hours and 2.9 min of an H100.", "These runs were for 6 cuts of its faces together."]}}